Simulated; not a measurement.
{"formula": "AgCuGa2Te2Se2", "space_group": "C2", "property": "point defect", "of": {"defect": "Te vacancy"}, "method": {"name": "DD-RSH-CAM supercell at one k-point, with the atoms held where r²SCAN+rVV10 left them after a search in PBEsol, and corrected for its size", "program": "VASP 6.6.1, with our DFT code for the band gap and the permittivities, our DFT code for the step to the valence-band top, and pydefect 0.10.1 for the correction", "known_error": "Seven anion vacancies' levels were 0.2 eV from measured ones on average. Any check of this hybrid's levels against measurement, here or in the notes, used r²SCAN's step from the supercell's highest filled level to the valence-band top. None was repeated with the hybrid's own step, which is used here. That step is calculated in our DFT code, and is taken to be the same in VASP."}, "notes": ["Charges from +2 to −2 were calculated, in a supercell of 48 atoms whose images lie 11.1 Å apart. There, at one mean-value k-point, away from Γ, VASP relaxed 13 defect structures with PBEsol, and then, with r²SCAN+rVV10, the best at each charge that the defect held. A relaxation stops, often at its first step in the second functional, once it is predicted to gain under 4 meV more in the first or 8 meV in the second, and that gain is counted. One that runs out of steps may have up to 50 meV left. The size correction (after Kumagai and Oba) uses a static permittivity of 12.0 to 12.6 by axis.", "Only the nearest neighbours are listed, so longer bonds may be left out.", "The remaining notes are on the crystal's structure and ground state.", "r²SCAN+rVV10 puts Cu's and Ag's filled d levels too high, so such a compound's gap is typically 0.6 to 1.1 eV too narrow, and can close.", "With spin–orbit coupling a gap in r²SCAN+rVV10 is usually too narrow, so it needn't be nearer the real one than the gap without."], "caution": "Some of these results are doubtful; see the notes after them.", "structure": {"cell": {"a": 8.38, "b": 11.56, "c": 5.911, "beta": 134.21}, "sites": [["Ag", "2a", 0, 0, 0], ["Cu", "2b", 0, 0.7792, 0.5], ["Ga", "2a", 0, 0.5096, 0], ["Ga", "2b", 0, 0.2717, 0.5], ["Te", "4c", 0.2378, 0.6477, 0.9853], ["Se", "4c", 0.2315, 0.3855, 0.466]], "relaxed_in": "r²SCAN+rVV10", "starting_structure": "a calculated one from the Materials Project"}, "values": {"host_band_gap_eV": 1.53, "stable_charges": null, "transition_levels": [{"charges": "+2/0", "above_valence_band_eV": null, "below_conduction_band_eV": null}, {"charges": "0/-1", "above_valence_band_eV": null, "below_conduction_band_eV": null}, {"charges": "-1/-2", "above_valence_band_eV": 1.1, "below_conduction_band_eV": 0.43}]}, "ground_state": {"method": "r²SCAN+rVV10", "program": "our DFT code", "energy_above_hull_meV_per_atom": 34, "magnetic_order": "none"}, "notes_on_the_results": {"notes": ["VASP then ran DD-RSH-CAM on five of the defect's structures and on the perfect cell, with the atoms held. Those are the states that were stable in r²SCAN or might become so, and the hybrid hasn't tested any other charge. The valence-band top is the perfect cell's highest level, moved by DD-RSH-CAM's own step from its k-point to the true top, and the gap of 1.5 eV is DD-RSH-CAM's by our DFT code. These values leave out spin–orbit coupling, which narrows the ground state's gap by 0.12 eV. The step from the perfect cell's highest filled level to the valence-band top is 0.22 eV, by two DD-RSH-CAM runs in our DFT code on r²SCAN+rVV10's structures: the perfect supercell at its one k-point, and the crystal's own cell on a k-mesh. Having only one k-point shifts that level, usually downwards through the exact exchange, and counting the step from it cancels that error. DD-RSH-CAM's share of exact exchange falls from 100% at short range to 10% at long range, which is the inverse of the crystal's electronic permittivity, and is half way between at 0.4 Å. In our tests DD-RSH-CAM gives Cu₂O its measured gap, but makes those of CuCl, CuBr and CuI 0.5 to 0.8 eV too wide.", "The study in r²SCAN has these doubts. The closed shell at a charge of 0 came out unstable beside a stable open one, from whose structure it wasn't started. So a lower form or spin of it may have been missed, and its energy and levels aren't settled. That charge may be the lowest in mid-gap, so the energy there isn't settled. The hybrid ran only on its structures, so a level beside a charge of 0 isn't settled here either.", "As the Fermi level rises through the gap, the defect's charge seems to go from +2 to 0, then −1, then −2. (−1/−2) lies 1.10 eV above the valence-band top and 0.43 eV below the conduction-band bottom.", "At a charge of +2, one Ga atom nearby moves 1.0 Å away from the site, and then has 2 Se at 2.39 to 2.41 Å, 1 Te at 2.57 Å and 1 Ag at 2.81 Å, while one other Ga atom moves 0.6 Å away from the site. At a charge of 0, one Ag atom nearby moves 1.4 Å towards the site, and then has 2 Ga at 2.64 to 2.68 Å, 1 Te at 3.06 Å and 2 Se at 3.09 to 3.17 Å. At a charge of −1, with one unpaired electron and 47% of the atoms' spin on two Ga and one Se, one Ag atom nearby moves 1.3 Å towards the site, and then has 2 Ga at 2.58 to 2.70 Å, 1 Te at 3.03 Å and 1 Se at 3.08 Å. At a charge of −2, one Ag atom nearby moves 1.4 Å towards the site, and then has 2 Ga at 2.57 to 2.86 Å, 1 Cu at 2.84 Å, 1 Se at 2.96 Å and 1 Te at 3.02 Å.", "That near the valence-band top, and at so high a charge, (+2/0) may not lie in the gap at all, given the error of the correction for the cell's size.", "Separate calculations, on this crystal or similar ones, suggest that, at a charge of 0, the vacancy may have a lower structure than this search found, in which an atom of another element has left its own site for the empty one. So the values that this is estimated to change most aren't given, and others may be off by some tenths of an eV. The other values and notes are for the structures that were found, which may persist behind a barrier that wasn't calculated."]}, "run_times": {"this_property": ["Our DFT code, r²SCAN DFPT permittivity and Born charges with their ground state (8 atoms, 200 k-points, further k-points of its own for the field's response): 1.9 min on 16 vCPUs (AMD EPYC).", "Our DFT code, RPA@r²SCAN dielectric matrix at one q-point with its ground state (8 atoms, 4 k-points, 856 empty bands, 150 eV screening cutoff): 40 s on 16 vCPUs (Intel Xeon).", "Our DFT code, DD-RSH-CAM single point (8 atoms, 75 k-points): 2.1 min on 16 vCPUs (Intel Xeon).", "Our DFT code, DD-RSH-CAM's screened stand-in single point with band energies (8 atoms, 75 k-points, bands at 2 k-points): 1.8 min on 16 vCPUs (Intel Xeon).", "Our DFT code, r²SCAN single point, 2 runs (8 atoms): 11 s (48 k-points) and 45 s (200 k-points) on 4 vCPUs (Intel Xeon).", "Our DFT code, r²SCAN single point with band energies, 3 runs (8 atoms): from 13 s (112 k-points, bands at 4 k-points) to 39 s (120 k-points, bands at 180 k-points) on 4 vCPUs, summing to 75 s.", "Our DFT code, HSE06 single point with band energies (8 atoms, 75 k-points, bands at 2 k-points): 1.9 min on 16 vCPUs (Intel Xeon 6975P-C).", "Our DFT code, r²SCAN DFPT Γ-point phonons, permittivity and Born charges with their ground state (8 atoms, 200 k-points, further k-points of its own for the field's response): 2.9 min on 16 vCPUs (AMD EPYC).", "pydefect, finite-size charge corrections, 18 runs: 1 to 3 s each on 4 vCPUs, summing to 36 s.", "Our DFT code, DD-RSH-CAM single point of the perfect supercell for the step to the valence-band top (48 atoms, 1 k-point): 28 s on 16 vCPUs (Intel Xeon).", "Our DFT code, DD-RSH-CAM single point with band edges for the step to the valence-band top (8 atoms, 125 k-points): 40 s on 16 vCPUs (Intel Xeon).", "Its runs, timed or not, include those on the perfect crystal, and the semilocal search for the defect's structures."]}}